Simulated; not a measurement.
{"formula": "Ag5Au", "space_group": "P4/mmm", "property": "optical response and colour of a metal", "method": {"name": "r²SCAN", "program": "dft", "known_error": "In our tests on 21 metals, its reflectance near 633 nm missed the measured one by 4 percentage points in the median, but by 19 to 28 in copper, TiN and AuAl₂, and in an earlier test by 38 in VN."}, "notes": ["The spectrum is that of independent particles, without local fields or spin–orbit coupling. The free electrons' damping isn't calculated, but taken as 0.1 eV. The transitions between bands are smeared by 0.1 eV, and their lifetimes, which would smooth peaks and dips, are left out.", "A reflectance is a flat surface's at normal incidence, and the colour is that of its mirror reflection in daylight. They and ε are means over polarisations. The film is free-standing and has that mean ε, and the sunlight is AM1.5G. The sphere is far smaller than the wavelength, and a value for a range is a mean over photon energy.", "r²SCAN puts the filled d bands of Ag too high, so any transitions from them begin too low, in a true metal by some tenths of an eV.", "The lowest plasmon is taken as the first energy at which ε₁ rises through zero with an ε₂ under 2, or under 5 if that zero is sharp."], "caution": "The crystal's structure or ground state is in some doubt; see the notes after the results.", "structure": {"cell": {"a": 2.897, "c": 12.383}, "sites": [["Ag", "1a", 0, 0, 0], ["Ag", "2g", 0, 0, 0.3326], ["Ag", "2h", 0.5, 0.5, 0.1664], ["Au", "1d", 0.5, 0.5, 0.5]], "relaxed_in": "r²SCAN", "starting_structure": "a calculated one from the Alexandria database"}, "values": {"unscreened_plasma_energy_of_free_electrons_eV": 8.82, "least_unscreened_plasma_energy_over_polarisations_eV": 8.25, "polarisation_of_plasmon_and_onset": "none, as they are those of the mean ε", "lowest_plasmon_eV": null, "interband_onset_eV": null, "reflectance_percent": {"450 nm": 82, "550 nm": 95, "633 nm": 96, "650 nm": 96}, "permittivity_at_633_nm": {"ε1": -17, "ε2": 1.5}, "interband_ε2": {"0.5 eV": 33, "0.75 eV": 7.4, "1 eV": 3.2, "1.25 eV": 1.6, "1.5 eV": 0.93, "2 eV": 0.4, "3 eV": 1.6, "5 eV": 4.2}, "plasmonic_quality_−ε1/ε2_at_633_nm": 12, "colour_CIELAB": {"L*": 98, "a*": -4, "b*": 11, "C*": 12}, "sunlight_absorbed_by_an_opaque_piece_percent": 10, "daylight_through_a_10_nm_film_percent": 61, "width_of_hyperbolic_range_eV": 0.0, "absorption_of_a_small_sphere_in_water_um2_per_um3": {"400 to 700 nm": 52, "700 to 1350 nm": 0.48}, "mean_interband_ε2_from_800_to_2500_nm": 6.0}, "ground_state": {"method": "r²SCAN", "program": "dft", "energy_above_hull_meV_per_atom": 15, "magnetic_order": "none"}, "notes_on_the_results": {"notes": ["The free electrons' plasma energy is 8.82 eV (9.1 across c and 8.2 along c). The mean ε₁ first rises through zero at 3.15 eV, but with an ε₂ of 2.8 that is too damped to count as a plasmon. With such a loss a zero counts only if its width is under a fifth of its energy, and this one's width is 0.74 eV. The mean ε has no plasmon up to 24 eV. By axis, the lowest plasmons are: none under 8 eV (a zero at 3.18 eV is too damped) across c and 3.10 eV along c.", "Up to 8 eV, the mean ε₂ of the transitions between bands has a local peak of 5.5 at 3.6 eV. It is already over 1 at 0.3 eV, the lowest energy that is looked at, so no onset is given. But it falls under 1 higher up. Counting only energies below 5 eV, it stays there longest from 1.47 eV, and that stretch ends at 2.86 eV.", "Between 0.5 and 5 eV, a small sphere of it in water absorbs with its most prominent peak at 2.79 eV, where its cross-section for each volume is 272 μm² per μm³ and ε is −3.7 + 0.85i for the polarisation that absorbs most. The sphere's plasmon needs ε₁ near −3.5 and a small ε₂.", "From 6.64 eV to 6.71 eV, ε₁ is negative for one polarisation and positive for another, and that is the widest of several such stretches. But to count as hyperbolic it has to be larger in size than ε₂ in both, and no such range is 0.05 eV wide. Within that stretch it comes nearest at 6.68 eV, where ε is −0.03 + 2.4i across c and 0.03 + 2.5i along c.", "The remaining notes are on the crystal's structure and ground state.", "Another structure of this formula, one from Alexandria in space group Cmmm, lies 11 meV per atom below the crystal."]}, "run_times": {"this_property": ["r²SCAN single point with independent-particle optics (6 atoms, 576 k-points, 288-point k-mesh for the optics, 92 bands, k·p interpolation between the k-points): 77 s on 4 vCPUs (Intel Xeon)."]}}